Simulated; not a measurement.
{"subject": "InN with Sn on 6.25% of the In sites (2.0×10²¹ cm⁻³)", "series": ["Dopants on 6.25% of the In sites of InN (2.0×10²¹ cm⁻³)", "Sn on In in InN"], "host": {"name": "InN", "space_group": "P6_3mc", "conventional_vectors_ang": {"a": [1.774, 3.072, 0.0], "b": [1.774, -3.072, 0.0], "c": [0.0, 0.0, -5.722]}, "about": "Its lattice was relaxed beforehand in our DFT code, with r²SCAN.", "conduction_edge_at": "Γ", "valence_edge_at": "Γ"}, "cell": {"about": "One neutral dopant in a periodic cell with the undoped lattice, so the dopants form an ordered array, all of them substitutional, with no pairs, clusters or compensating defects. It doesn't show whether so much can be dissolved, or how much of it would be active in a real sample. In particular, one neutral dopant can't form a negative DX centre by taking another's electron.", "formula": "In15N16Sn", "nearest_dopants_apart_ang": 7.1, "vectors_ang": [[3.547, -6.144, 0.0], [-3.547, -6.144, 0.0], [0.0, 0.0, -11.444]]}, "structure": {"method": "r²SCAN in VASP 6.6.1 (our patched build), on a k-mesh of 4×4×4, shifted off Γ, with our own optimiser. PBEsol first relaxed 6 starts with no symmetry in a cell of 72 atoms: the dopant on its site, with its neighbours moved out or in, with a bond broken in either of two ways, and shaken. r²SCAN then relaxed the lowest few there, each with the symmetry that it nearly had, and the best once more with no symmetry and a bond stretched. The lowest, and up to three others that might be lower at this concentration, were then relaxed in this cell. A form with less symmetry is taken only if it's lower by about 0.03 eV. In r²SCAN, a dopant whose valence differs from the replaced atom's began with a moment, and unless one is given lost it, or was lower without it. A hybrid's own relaxation, which wasn't run, might trap a carrier that this leaves free.", "site": "In site, beside 4 N", "point_group": "3m", "keeps_the_site's_symmetry": true, "dopant's_move_ang": 0.0, "bonds_ang": ["N 2.096", "N 2.104", "N 2.104", "N 2.104"], "the_replaced_atom's_bonds_ang": ["N 2.161", "N 2.161", "N 2.161", "N 2.171"], "atoms_near_the_dopant_ang": ["Sn 0.000 0.000 0.000", "N 0.000 0.000 2.096", "N 0.000 1.995 -0.670", "N -1.727 -0.997 -0.670", "N 1.727 -0.997 -0.670", "In 0.000 2.046 -2.879", "In 0.000 2.059 2.869", "In -1.772 -1.023 -2.879", "In -1.783 -1.029 2.869", "In 1.772 -1.023 -2.879", "In 1.783 -1.029 2.869", "N 0.000 0.000 -3.547"]}, "lattice_strain": {"method": "r²SCAN in VASP 6.6.1 (our patched build): the doped cell's stress, less the undoped cell's and corrected for the plane waves' cutoff and the forces left on its atoms, over the host's stiffness. This is the strain that would free the cell, to first order, averaged over the dopant's orientations. It includes the free carriers' own effect. The bands below are at the undoped lattice, and the gap's further change is the undoped host's under this strain, in r²SCAN.", "known_error": "Against measured lattices, for 17 dopants in Si, Ge, diamond, GaAs, GaSb and two oxides, the median error in the strain over the dopants' density was 0.25 Å³, or 9%, with every sign right, which passed our check. In those oxides, Nb's in SrTiO₃ was 1% too large, and Sn's in In₂O₃ 37% too small. It has no layered host.", "mean_linear_strain_percent": 0.131, "by_axis_percent": {"across c": 0.044, "along c": 0.307}, "linear_strain_over_the_dopants'_density_ang3": 0.65}, "bands": {"method": "Each method is a self-consistent run in VASP 6.6.1 (our patched build) on the structure above, with a Gaussian smearing of 0.08 eV and no spin–orbit coupling. Our own script unfolds its orbitals by projecting them on the host's Bloch states. A doped cell's band edge is where most of the weight of the host's edge state has gone, so the dopant's own states may lie in the gap beyond it. Where the dopant splits degenerate states, an edge or valley is the mean of those that fold onto one k-point of the cell. Changes are from the same cell with no dopant, and an edge's own shift is against the mean potential at the cores of the host's atoms beyond the dopant's neighbours. A share on an atom is that of the weight within all the atoms' spheres. Carriers count as free where over half of their orbital (or 35%, if that gives a whole number of them) lies on the host's few states nearest the edge, or nearly all on its nearest dozen, and the edge itself holds some. Two filled orbitals that share one such state evenly count as one. The plane waves reach 430 eV, with the PAW files In_d_GW, N_GW and Sn_d. The undoped host's Fermi surface for that many carriers comes from fine k-meshes of its primitive cell, in the same method, at 0 K, and gives the rigid bands' values. The unfolded band's shift and slope at one pair of k-points then give the values with the dopant, and those with the same carriers in a uniform background in its place. Those points lie away from the array's Bragg planes, on HSE06's surface for the nearest of 0.5, 1, 2 or 3 carriers in the cell. An ordered array also slows an orbital just by mixing in the host's states that it folds nearby, as a random alloy wouldn't. So the slope is divided by that which the same mixture of up to 14 of the nearest would have in the rigid bands. The Fermi level and the edges keep the array's repulsion between those states, except among nearly level ones, whose mean is taken. The optical mass is ne²/ε₀ωp², with ωp unscreened, so a measured plasma edge lies lower by about √ε∞. It has no enhancement by phonons. None of these functionals has the carriers' dynamical screening, which narrows a real doped crystal's gap, and only the hybrid has part of their exchange. The absorption edge is the lowest vertical transition that the carriers don't block, whether or not it's allowed, with no excitons or band tails. The band that holds no carriers is taken to shift as its edge does. The array folds host states near the conduction edge onto each other, and the dopant's self-consistent potential mixes them. The scattering potential is the root-mean-square matrix element between those that first become nearly level, about 1.44 eV from the edge and 0.55 Å⁻¹ apart, times the cell's volume. Where a second band is nearly level at the same wavevector, the mean includes the element with it too, which may be zero by symmetry. In the Born approximation the rate of scattering between them goes as its square. It isn't a mobility, and says nothing of scattering between other states. It's left out where the dopant mixes them strongly with further levels.", "known_error": "The masses missed our check against measured plasma energies: for 10 pairs of host and dopant, HSE06's median error was 32%, and the meta-GGAs' 19 to 34%. In HSE06, Mo in In₂O₃ got no mass, and counts as a miss. P in Ge was within 1%, Sn in In₂O₃ about 10% too light, C in GaAs 45% too heavy, and Nb in SrTiO₃ 65% too light. Two labs' masses for Al in ZnO themselves differ by a factor of 1.8. The rise of the absorption edge, or of the Fermi level over the valence edge, missed our check: for 10 donors in oxides and GaN, HSE06's was always above the measured one, by a median of 0.24 eV, or 82%, and the meta-GGAs' by 0.23 to 0.29 eV. It had the right order in 39 of the 41 pairs of one lab's samples that differ by over 0.05 eV. The gap's narrowing by carriers missed our check: for Si in β-Ga₂O₃ and Zn in GaAs, HSE06 gave only about 12% of that inferred from measurements, and the meta-GGAs about 5%. In our tests on F in ZnO and Al in Si, a cutoff of 620 eV with finer grids moved the meta-GGAs' change of gap, Fermi level and mass by at most 1%. For Al in 54 atoms of Si, a finer k-mesh moved HSE06's by 3%, 1% and under 1%. The array's shape matters. For 147 dopants in two shapes of cell, scaled to one concentration, r²SCAN's change of gap differed by a median of 0.012 eV (28% of it), and for one in ten by over 0.04 eV, or more than its own size. Between two shapes of cell, for 120 donors and acceptors in r²SCAN, the dopant's effect on the Fermi level differed by a median of 0.006 eV (2% of its depth), and for one in ten by over 0.04 eV (9%). Its effect on the mass differed by under 4% of the mass for nine in ten.", "HSE06, a screened hybrid": {"k_mesh": "3×3×3, through Γ", "spin": "It was run without spin.", "outcome": "Each dopant gives 1 free electron to the host's conduction band, or 2.0×10²¹ cm⁻³.", "undoped_gap_eV": 0.668, "gap_change_eV": -0.263, "conduction_edge": {"shift_eV": -0.334, "weight_kept_percent": 97, "on_the_dopant_percent": 4.4}, "valence_edge": {"shift_eV": -0.071, "weight_kept_percent": 90, "on_the_dopant_percent": 0.3}, "free_electrons": {"with_the_dopant": {"fermi_level_above_the_conduction_edge_eV": 2.166, "fermi_level_above_the_valence_edge_eV": 2.571, "absorption_edge's_rise_eV": 2.187, "optical_mass_in_electron_masses": 0.512, "unscreened_plasma_energy_eV": 2.32}, "undoped_in_a_uniform_background": {"gap_change_eV": -0.182, "fermi_level_above_the_conduction_edge_eV": 2.175, "absorption_edge's_rise_eV": 2.277, "optical_mass_in_electron_masses": 0.513, "unscreened_plasma_energy_eV": 2.32}, "undoped_with_rigid_bands": {"fermi_level_above_the_conduction_edge_eV": 2.099, "absorption_edge's_rise_eV": 2.382, "optical_mass_in_electron_masses": 0.522, "optical_mass_by_axis": {"across c": 0.536, "along c": 0.496}, "unscreened_plasma_energy_eV": 2.3, "states_at_the_fermi_level_per_eV_cm3": 2.7e+21}}, "band_at_the_fermi_surface": {"slope_over_the_undoped_band's": 1.02, "with_only_the_seven_nearest_put_down_to_the_array": 1.02, "with_the_array's_own_slowing": 1.01, "weight_kept_percent": 96, "on_the_dopant_percent": 4.2, "mostly_in_its_shell": "s", "on_the_replaced_atom_when_undoped_percent": 2.5}, "scattering_potential_for_electrons_eV_ang3": 49.0}, "r²SCAN, a meta-GGA": {"k_mesh": "6×6×6, shifted off Γ", "spin": "It was run without spin.", "outcome": "Each dopant gives 1 free electron to the host's conduction band, or 2.0×10²¹ cm⁻³.", "undoped_gap_eV": 0.069, "conduction_edge": {"note": "It isn't well defined, since this method nearly closes the host's gap, so that it mixes with a valence state of the same symmetry."}, "valence_edge": {"shift_eV": -0.058, "weight_kept_percent": 90, "on_the_dopant_percent": 0.3}, "free_electrons": {"with_the_dopant": {"fermi_level_above_the_valence_edge_eV": 2.012, "absorption_edge's_rise_eV": 2.208, "optical_mass_in_electron_masses": 0.576, "unscreened_plasma_energy_eV": 2.19}, "undoped_in_a_uniform_background": {"fermi_level_above_the_conduction_edge_eV": 2.067, "absorption_edge's_rise_eV": 2.298, "optical_mass_in_electron_masses": 0.577, "unscreened_plasma_energy_eV": 2.19}, "undoped_with_rigid_bands": {"fermi_level_above_the_conduction_edge_eV": 2.065, "absorption_edge's_rise_eV": 2.33, "optical_mass_in_electron_masses": 0.575, "optical_mass_by_axis": {"across c": 0.59, "along c": 0.549}, "unscreened_plasma_energy_eV": 2.19, "states_at_the_fermi_level_per_eV_cm3": 3e+21}, "rigid_bands'_change_with_spin_orbit_coupling": {"fermi_level's_depth_eV": -0.002, "optical_mass_percent": 0}}, "band_at_the_fermi_surface": {"slope_over_the_undoped_band's": 1.0, "with_only_the_seven_nearest_put_down_to_the_array": 1.0, "with_the_array's_own_slowing": 0.99, "weight_kept_percent": 96, "on_the_dopant_percent": 3.8, "mostly_in_its_shell": "s", "on_the_replaced_atom_when_undoped_percent": 2.5}}, "TASK, a meta-GGA made for band gaps": {"k_mesh": "6×6×6, shifted off Γ", "spin": "It was run without spin.", "outcome": "Each dopant gives 1 free electron to the host's conduction band, or 2.0×10²¹ cm⁻³.", "undoped_gap_eV": 0.585, "gap_change_eV": -0.189, "conduction_edge": {"shift_eV": -0.25, "weight_kept_percent": 97, "on_the_dopant_percent": 4.5}, "valence_edge": {"shift_eV": -0.061, "weight_kept_percent": 90, "on_the_dopant_percent": 0.3}, "free_electrons": {"with_the_dopant": {"fermi_level_above_the_conduction_edge_eV": 2.078, "fermi_level_above_the_valence_edge_eV": 2.474, "absorption_edge's_rise_eV": 2.161, "optical_mass_in_electron_masses": 0.525, "unscreened_plasma_energy_eV": 2.29}, "undoped_in_a_uniform_background": {"gap_change_eV": -0.103, "fermi_level_above_the_conduction_edge_eV": 2.095, "absorption_edge's_rise_eV": 2.263, "optical_mass_in_electron_masses": 0.525, "unscreened_plasma_energy_eV": 2.29}, "undoped_with_rigid_bands": {"fermi_level_above_the_conduction_edge_eV": 2.061, "absorption_edge's_rise_eV": 2.332, "optical_mass_in_electron_masses": 0.524, "optical_mass_by_axis": {"across c": 0.539, "along c": 0.498}, "unscreened_plasma_energy_eV": 2.3, "states_at_the_fermi_level_per_eV_cm3": 2.7e+21}}, "band_at_the_fermi_surface": {"slope_over_the_undoped_band's": 1.0, "with_only_the_seven_nearest_put_down_to_the_array": 1.0, "with_the_array's_own_slowing": 0.98, "weight_kept_percent": 95, "on_the_dopant_percent": 4.6, "mostly_in_its_shell": "s", "on_the_replaced_atom_when_undoped_percent": 2.4}, "scattering_potential_for_electrons_eV_ang3": 52.0}, "LAK, a meta-GGA made for gaps and bonding": {"k_mesh": "6×6×6, shifted off Γ", "spin": "It was run without spin.", "outcome": "Each dopant gives 1 free electron to the host's conduction band, or 2.0×10²¹ cm⁻³.", "undoped_gap_eV": 0.349, "gap_change_eV": -0.132, "conduction_edge": {"shift_eV": -0.187, "weight_kept_percent": 97, "on_the_dopant_percent": 4.2}, "valence_edge": {"shift_eV": -0.055, "weight_kept_percent": 89, "on_the_dopant_percent": 0.3}, "free_electrons": {"with_the_dopant": {"fermi_level_above_the_conduction_edge_eV": 2.023, "fermi_level_above_the_valence_edge_eV": 2.24, "absorption_edge's_rise_eV": 2.15, "optical_mass_in_electron_masses": 0.555, "unscreened_plasma_energy_eV": 2.23}, "undoped_in_a_uniform_background": {"gap_change_eV": -0.041, "fermi_level_above_the_conduction_edge_eV": 2.031, "absorption_edge's_rise_eV": 2.249, "optical_mass_in_electron_masses": 0.556, "unscreened_plasma_energy_eV": 2.23}, "undoped_with_rigid_bands": {"fermi_level_above_the_conduction_edge_eV": 2.016, "absorption_edge's_rise_eV": 2.275, "optical_mass_in_electron_masses": 0.556, "optical_mass_by_axis": {"across c": 0.568, "along c": 0.532}, "unscreened_plasma_energy_eV": 2.23, "states_at_the_fermi_level_per_eV_cm3": 2.9e+21}}, "band_at_the_fermi_surface": {"slope_over_the_undoped_band's": 1.0, "with_only_the_seven_nearest_put_down_to_the_array": 1.0, "with_the_array's_own_slowing": 0.99, "weight_kept_percent": 96, "on_the_dopant_percent": 4.2, "mostly_in_its_shell": "s", "on_the_replaced_atom_when_undoped_percent": 2.6}, "scattering_potential_for_electrons_eV_ang3": 40.0}, "agreement": "The methods agree on the number of free carriers. At the undoped lattice the gap narrows in HSE06, TASK and LAK. Against the rigid bands', the optical mass changes by no more than 8% in HSE06, r²SCAN, TASK and LAK."}, "run_times": ["PBEsol relaxation of a doped cell in VASP, 6 runs (72 atoms): 187 to 394 s each on 8 vCPUs (AMD EPYC, Intel Xeon).", "r²SCAN relaxation of a doped cell in VASP, 2 runs (72 atoms): 1,393 to 5,302 s each on 32 vCPUs (Intel Xeon).", "r²SCAN relaxation of a doped cell in VASP (32 atoms): 828 s on 16 vCPUs (Intel Xeon).", "r²SCAN bands of the doped cell in VASP (32 atoms): 894 s on 16 vCPUs (AMD EPYC).", "r²SCAN stress of the doped cell in VASP (32 atoms): 876 s on 16 vCPUs (AMD EPYC).", "r²SCAN stress of the undoped cell in VASP (32 atoms): 768 s on 16 vCPUs (AMD EPYC).", "r²SCAN bands of the undoped cell in VASP (32 atoms): 674 s on 16 vCPUs (AMD EPYC).", "r²SCAN bands of the undoped cell with carriers in a uniform background in VASP (32 atoms): 602 s on 16 vCPUs (AMD EPYC).", "TASK bands of the doped cell in VASP (32 atoms): 716 s on 16 vCPUs (AMD EPYC).", "TASK bands of the undoped cell in VASP (32 atoms): 733 s on 16 vCPUs (Intel Xeon).", "TASK bands of the undoped cell with carriers in a uniform background in VASP (32 atoms): 827 s on 16 vCPUs (Intel Xeon).", "LAK bands of the doped cell in VASP (32 atoms): 1,113 s on 16 vCPUs (Intel Xeon).", "LAK bands of the undoped cell in VASP (32 atoms): 592 s on 16 vCPUs (AMD EPYC).", "LAK bands of the undoped cell with carriers in a uniform background in VASP (32 atoms): 503 s on 16 vCPUs (AMD EPYC).", "HSE06 bands of the doped cell in VASP (32 atoms): 5,210 s on 32 vCPUs (Intel Xeon).", "HSE06 bands of the undoped cell in VASP (32 atoms): 4,806 s on 32 vCPUs (AMD EPYC).", "HSE06 bands of the undoped cell with carriers in a uniform background in VASP (32 atoms): 5,052 s on 32 vCPUs (AMD EPYC)."]}